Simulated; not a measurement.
{"material": "amorphous Fe₄₃Co₃₄B₁₅Ta₈", "nominal_atomic_percent": {"B": 15.0, "Co": 34.0, "Fe": 43.0, "Ta": 8.0}, "how_its_cells_were_made": "The learned potential PET-OMat-S 1.0 cooled 4 melts of about 100 atoms (starting temperature 2800 to 3300 K) at 77 to 92 K/ps, with its pressure corrected to DFT's, to 45% of their starting temperature, and then to 300 K in a few ps. VASP, in r²SCAN at one k-point, with collinear spin from a ferromagnetic start, then relaxed each glass's atoms and volume at 0 K. So fast a quench leaves more disorder than a real glass has, and the composition may really crystallise or unmix.", "cell": "Number 2 of 4. One cell's values scatter about the glass's.", "atoms_in_the_cell": {"B": 15, "Co": 35, "Fe": 44, "Ta": 8}, "structure": {"method": "A learned potential's quench, relaxed in r²SCAN by VASP.", "cubic_cell_side_angstrom": 10.403, "positions_angstrom": {"B": [[0.55, 3.96, 2.85], [3.7, 9.43, 5.45], [1.21, 1.01, 4.24], [1.64, 0.5, 10.0], [0.04, 8.12, 9.47], [5.52, 2.05, 4.91], [2.96, 7.0, 0.67], [10.2, 5.59, 6.49], [6.11, 9.52, 1.69], [2.47, 9.26, 2.49], [5.64, 5.13, 9.75], [4.86, 0.51, 8.78], [3.83, 4.1, 2.87], [2.49, 5.63, 8.26], [8.63, 6.11, 1.37]], "Co": [[1.6, 4.7, 6.59], [4.81, 5.95, 8.13], [5.19, 6.84, 0.29], [4.46, 1.99, 2.87], [6.74, 7.12, 8.86], [4.86, 5.67, 4.34], [9.08, 6.58, 9.76], [3.32, 0.11, 7.25], [1.04, 0.44, 6.34], [5.35, 8.0, 5.14], [7.9, 2.97, 4.82], [5.94, 3.62, 3.55], [5.67, 9.13, 9.89], [2.26, 5.15, 3.96], [5.83, 4.02, 6.27], [1.14, 9.54, 8.43], [1.67, 3.91, 9.27], [8.38, 4.68, 6.38], [8.96, 6.8, 5.2], [10.08, 2.16, 3.52], [4.02, 8.66, 1.35], [3.95, 6.14, 2.22], [6.49, 6.44, 6.42], [8.89, 1.43, 1.69], [7.24, 5.35, 4.48], [6.62, 5.78, 2.25], [10.29, 8.74, 6.33], [7.24, 0.29, 0.32], [6.66, 2.55, 1.21], [3.39, 9.81, 9.63], [5.43, 0.01, 5.57], [2.33, 8.41, 6.55], [3.21, 1.12, 4.98], [1.69, 7.4, 2.39], [9.84, 4.46, 8.47]], "Fe": [[1.23, 6.37, 10.07], [8.32, 8.82, 9.05], [9.79, 2.54, 6.42], [3.74, 3.96, 7.73], [7.22, 9.13, 4.15], [7.34, 7.84, 0.79], [4.96, 0.73, 0.79], [3.32, 7.64, 4.04], [8.83, 6.76, 7.54], [1.06, 6.83, 5.12], [10.01, 4.55, 4.7], [2.72, 0.6, 1.47], [7.19, 4.89, 8.29], [4.9, 1.87, 6.96], [0.55, 10.35, 2.44], [5.22, 4.32, 1.28], [6.91, 0.45, 8.36], [0.85, 6.88, 7.75], [4.45, 9.97, 3.36], [9.28, 0.38, 7.57], [10.32, 6.0, 2.76], [3.42, 2.94, 0.81], [10.09, 4.75, 0.55], [9.49, 0.21, 4.78], [7.59, 2.66, 7.45], [1.67, 8.82, 0.46], [9.92, 7.88, 1.19], [1.31, 2.92, 5.02], [8.46, 9.55, 2.19], [2.28, 2.32, 7.03], [5.71, 7.76, 2.83], [10.06, 8.44, 3.77], [7.42, 1.01, 5.87], [3.53, 5.23, 10.05], [3.79, 3.5, 5.03], [8.18, 7.17, 3.09], [1.79, 9.48, 4.41], [3.46, 6.23, 6.24], [0.53, 1.85, 8.63], [3.04, 7.58, 8.92], [7.48, 4.9, 0.16], [3.13, 1.74, 9.19], [2.25, 2.66, 2.96], [2.0, 4.86, 1.53]], "Ta": [[6.89, 1.07, 3.15], [4.96, 8.61, 7.56], [9.83, 10.33, 10.33], [8.54, 2.55, 9.79], [5.61, 2.83, 9.34], [0.76, 2.39, 0.89], [8.49, 3.87, 2.42], [7.71, 8.88, 6.55]]}}, "density": {"method": "The volume that VASP's r²SCAN gave after the learned potential's quench.", "known_error": "Against 31 measured amorphous metals it was 3% high on average, and its root-mean-square error in a change was 9%.", "g_per_cm3": 9.04}}